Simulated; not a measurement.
{"solid": "HfAl", "about": "A crystal that was calculated as a possible film or rival in conductors' atomic layer deposition. It may be unstable, or no solid at these temperatures. It was relaxed from a database's structure, with no shaking. No other forms were searched, so this needn't be the lowest or the usual one.", "method": "Plane-wave PAW DFT, with no Hubbard U or spin–orbit coupling. rev-vdW-DF2 made the structures, and the other functionals are single points on those. Each energy had a search for lower electronic states, and is extrapolated to no smearing. optB88-vdW is close kin to rev-vdW-DF2, so their agreement shows little, and RPBE has no dispersion, which leaves layered and molecular crystals strained or unbound. Every functional's thermal terms come from rev-vdW-DF2's harmonic phonons (by phonopy), at a fixed volume, with no electronic, magnetic or configurational entropy. Melting, sublimation and other changes of phase are ignored.", "lab_check": "Against 26 measured enthalpies of formation of silicides and aluminides, the mean absolute error was 0.032 eV an atom (5.9% of the mean size) in rev-vdW-DF2, 0.046 (8.6%) in r²SCAN+rVV10, 0.049 (9.1%) in optB88-vdW and 0.026 (4.8%) in RPBE. In rev-vdW-DF2, 226 differences between them of over 0.1 eV an atom (0.29 on average) were 15% off, and 100% had the right sign. So rev-vdW-DF2 met our pass mark (0.07 eV an atom and 15%, with differences under 50% off and 85% right in sign). Other solids weren't checked.", "formation_in_eV_an_atom": {"from": "solid Hf and solid Al", "static_energy": {"rev-vdW-DF2": -0.4, "r²SCAN+rVV10": -0.456, "optB88-vdW": -0.4, "RPBE": -0.401}, "agreement_on_that": "The methods agree on the sign, and range over 0.06 eV an atom, or 14% of their mean.", "enthalpy_at_298_K": {"rev-vdW-DF2": -0.397, "r²SCAN+rVV10": -0.453, "optB88-vdW": -0.397, "RPBE": -0.398}, "free_energy_at_200_°C": {"rev-vdW-DF2": -0.378, "r²SCAN+rVV10": -0.434, "optB88-vdW": -0.377, "RPBE": -0.379}, "free_energy_at_300_°C": {"rev-vdW-DF2": -0.373, "r²SCAN+rVV10": -0.429, "optB88-vdW": -0.373, "RPBE": -0.374}, "free_energy_at_400_°C": {"rev-vdW-DF2": -0.369, "r²SCAN+rVV10": -0.425, "optB88-vdW": -0.369, "RPBE": -0.37}}, "in_rev-vdW-DF2": {"space_group": "Cmcm (63)", "volume_in_Å³_an_atom": 18.79, "shortest_distances_in_Å": {"Al–Al": 2.628, "Al–Hf": 2.868, "Hf–Hf": 3.242}, "structure": {"cell": {"a_Å": 3.242, "b_Å": 4.275, "c_Å": 5.661, "alpha": 90.0, "beta": 73.362, "gamma": 90.0}, "fractional_positions": "Hf 0.1640 0.2500 0.6720; Hf 0.8360 0.7500 0.3280; Al 0.4295 0.2500 0.1409; Al 0.5705 0.7500 0.8591"}, "phonons": {"atoms_in_the_supercell": 24, "highest_in_cm⁻¹_with_no_LO–TO_splitting": 391, "zero_point_energy_in_eV_an_atom": 0.036, "entropy_at_298_K_in_J/K_a_mole_of_formula_units": 64.2}}, "run_times": ["rev-vdW-DF2 relaxation of a crystal (4 atoms): 37 s on 16 vCPUs (Intel Xeon).", "rev-vdW-DF2 single point, with a search for lower electronic states (4 atoms): 26 s on 16 vCPUs (Intel Xeon).", "r²SCAN+rVV10 single point, with a search for lower electronic states (4 atoms): 85 s on 16 vCPUs (Intel Xeon).", "optB88-vdW single point, with a search for lower electronic states (4 atoms): 22 s on 16 vCPUs (Intel Xeon).", "RPBE single point, with a search for lower electronic states (4 atoms): 13 s on 16 vCPUs (AMD EPYC).", "rev-vdW-DF2 forces for phonopy's finite displacements, in the DFT code (24 atoms): 67 s on 16 vCPUs (Intel Xeon)."]}